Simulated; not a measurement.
{"formula": "LiThBr5", "space_group": "C2/c", "property": "refractive index and optical absorption", "method": {"name": "r²SCAN+rVV10 by independent particles, moved to HSE06's gap, without excitons, local fields, phonons or spin–orbit coupling", "program": "dft", "known_error": "In our tests on 54 crystals with direct gaps over 1.2 eV, it missed the refractive index measured below the gap by 3% on average, while Abbe numbers were about a quarter too high, and absorption near the edge was often only half the measured."}, "notes": ["The onsets rest on HSE06's gap, which is too narrow in such halides, and leave out excitons, which lower a real edge and so take back part of that error. In our tests on five, that gap lay from 1.5 eV under the measured edge of absorption to 0.3 above it.", "Coordinates of k are in the reciprocal axes of the conventional cell.", "The remaining notes are on the crystal's structure and ground state.", "The gap of a halide in r²SCAN+rVV10 is typically 25 to 35% too narrow, by our tests.", "With spin–orbit coupling a gap in r²SCAN+rVV10 is usually too narrow, so it needn't be nearer the real one than the gap without."], "caution": "Some of these results are doubtful; see the notes after them.", "structure": {"cell": {"a": 10.917, "b": 9.555, "c": 10.865, "beta": 117.92}, "sites": [["Li", "4e", 0, 0.1465, 0.25], ["Th", "4c", 0.25, 0.25, 0], ["Br", "4e", 0, 0.6684, 0.25], ["Br", "8f", 0.1178, 0.3165, 0.16], ["Br", "8f", 0.1676, 0.0316, 0.4749]], "relaxed_in": "r²SCAN+rVV10", "starting_structure": "a calculated one from the Alexandria database"}, "values": {"refractive_index_at_long_wavelengths": 1.81, "electronic_permittivity": 3.28, "refractive_index_at_589_nm": 1.86, "refractive_index_at_589_nm_by_polarisation": {"at 52° from a": 1.83, "along b": 1.87, "at 24° from c": 1.87}, "birefringence_at_long_wavelengths": 0.035, "birefringence_at_589_nm": 0.038, "abbe_number": 26, "onset_of_direct_absorption_at_1_per_μm_eV": 4.94, "onset_above_band_gap_eV": 0.01, "onset_of_direct_absorption_at_10_per_μm_eV": 5.17, "direct_absorption_at_589_nm_per_μm": 0, "efficiency_of_an_ideal_solar_cell_0.5_μm_thick_by_direct_absorption_percent": 0.0}, "ground_state": {"method": "r²SCAN+rVV10", "program": "dft", "energy_above_hull_meV_per_atom": 99, "magnetic_order": "none"}, "notes_on_the_results": {"notes": ["Every transition is moved up by 0.78 eV, which makes the least direct gap 4.94 eV, as in HSE06. That is also its band gap, to within 0.02 eV.", "The transition across r²SCAN+rVV10's least direct gap, at a point near k = (0.28, 0.01, −0.24), is weak: its Kane energy 2|p|²/m is 0.17 eV, as a mean over polarisations. That is summed over the 2 transitions within about 0.03 eV of the lowest. The first transition at that point whose mean Kane energy is 1 eV or more lies 0.97 eV higher.", "The polarisations' onsets lie close together: their spread, from where one reaches 1 per μm to where all do, is 0.04 eV.", "Up to 12 eV, the mean ε₂, smoothed by 0.1 eV, has peaks of 3.4 at 5.5 eV, 4.2 at 6.3 eV and 4.1 at 9.4 eV.", "Spin–orbit coupling, which is left out, narrows the least direct gap by 0.09 eV, and may move the onsets by as much."]}, "run_times": {"this_property": ["HSE06 single point with band energies (14 atoms, 12 k-points, bands at 5 k-points): 27 s on 16 vCPUs (Intel Xeon).", "r²SCAN+rVV10 single point with independent-particle optics (14 atoms, 36 k-points, 18-point k-mesh for the optics, 159 bands, k·p interpolation between the k-points): 1.9 min on 4 vCPUs (Intel Xeon).", "r²SCAN+rVV10 single point with independent-particle optics (14 atoms, 36 k-points, 1 k-point for the optics, 64 empty bands): 62 s on 4 vCPUs (Intel Xeon).", "Together these used 19 vCPU-minutes."]}}